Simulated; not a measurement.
{"formula": "Ce3Al4Si6", "space_group": "P-3m1", "property": "surface energy and work function", "of": {"face": "(0 0 0 1)", "terminations": ["Al, with Si at 0.68 Å and Ce at 2.56 Å beneath it as cut", "Al, with Si at 0.67 Å and Ce at 2.62 Å beneath it as cut"]}, "method": {"name": "r²SCAN on a slab", "program": "dft", "known_error": "In our r²SCAN tests on four faces of Fe and Ni, work functions were 0.25 to 1.0 eV too low, and Fe's mean surface energy matched measurement; other magnets' are untested."}, "notes": ["The slab was started in the crystal's magnetic order, and no other was tried at the face.", "Its f electrons can settle in other orbitals than the crystal's, which isn't checked directly. In our tests that moved a metal's surface energy by about 0.1 J/m², and made an oxide's far too high.", "The surface stress is rough: in our test on one face of a metal, it went from 0.8 to 1.9 N/m with the mesh and the thickness.", "The moments are sizes, for each element's outermost atoms, however deep those lie. Each is within a sphere whose radius is about 0.4 of its atom's shortest bond, so a change in that bond at the face changes the value by that alone.", "The slab's two sides differ, so its energy and stress are their means, and any pair of numbers is in the order of the terminations.", "The slab is bare and stoichiometric. A learned potential (PET-OMat) chose its cut and starting positions, from which r²SCAN relaxed it, with its middle held. A reconstruction may have been missed, and no other thickness was tried.", "The remaining notes are on the crystal's structure and ground state.", "r²SCAN leaves the 4f electron of trivalent Ce at the Fermi level, which can make an insulator a metal. A partly filled 4f shell has several states in r²SCAN, and a calculation can end in one that is up to 0.1 eV per atom above the lowest.", "r²SCAN can give a metal moments that are too large, or that the real one lacks, and can choose the wrong order."], "caution": "Some of these results are doubtful; see the notes after them.", "values": {"mean_surface_energy_J_per_m2": 0.9, "work_function_eV": [4.23, 4.35], "mean_tensile_surface_stress_averaged_over_directions_N_per_m": 0.4, "outer_atoms_move_out_from_slab_middle_A": [{"Al": -0.2}, {"Al": -0.18}], "moment_within_spheres_of_topmost_atoms_μB": [{"Ce": 1.01}, {"Ce": 0.9}], "their_moment_within_spheres_in_the_crystal_μB": [{"Ce": 0.98}, {"Ce": 0.9}]}, "structure": {"cell": {"a": 4.167, "c": 18.148}, "sites": [["Ce", "1a", 0, 0, 0], ["Ce", "2c", 0, 0, 0.3888], ["Al", "2d", "1/3", "2/3", 0.1413], ["Al", "2d", "1/3", "2/3", 0.7557], ["Si", "2d", "1/3", "2/3", 0.2813], ["Si", "2d", "1/3", "2/3", 0.5038], ["Si", "2d", "1/3", "2/3", 0.8964]], "relaxed_in": "r²SCAN", "starting_structure": "a calculated one from the Materials Project", "slab": {"atoms": 26, "thickness_A": 18.1, "surface_cell": {"a": 4.17, "b": 7.22, "gamma": 90.0}}}, "ground_state": {"method": "r²SCAN", "program": "dft", "energy_above_hull_meV_per_atom": 0, "magnetic_order": "ferromagnetic", "kind_of_order_is_decided_in_this_method": false}, "notes_on_the_results": {"notes": ["Those differ slightly, which adds to the error of any difference between the runs, and can by itself fail a check.", "The cut breaks 13.3 Al–Si (2.54 to 2.55 Å) bonds per nm², besides 20.0 Al–Al (3.05 Å) contacts, for the two new faces together.", "The remaining notes are on the crystal's structure and ground state.", "The magnetic order is undecided, since the lowest states are too close to rank with confidence.", "A distortion to a lower symmetry shifts atoms by up to 0.01 Å, which is averaged out in the structure that is given."]}, "run_times": {"this_property": ["The learned potential PET-OMat, first guess at the structure, which DFT may not use (26 atoms): 20 s on 4 vCPUs (AMD EPYC).", "The learned potential PET-OMat, screening and relaxations of candidate slabs, 4 runs: from 76 s (at most 96 atoms, 1 face) to 4.3 min (at most 200 atoms, 5 faces) on 16 vCPUs (AMD EPYC), summing to 12 min.", "r²SCAN relaxation in a fixed cell (104 atoms, 10 k-points, spin-polarised, cell with vacuum, 6 steps): 13 min on 16 vCPUs (AMD EPYC).", "r²SCAN single point (104 atoms, 21 k-points, spin-polarised, cell with vacuum): 11 min on 16 vCPUs (AMD EPYC).", "r²SCAN single point, with its SCF unconverged, 3 runs (spin-polarised): from 14 min (26 atoms, 351 k-points) to 27 min (26 atoms, 441 k-points) on 16 vCPUs (AMD EPYC), summing to 62 min.", "r²SCAN single point, 4 runs (spin-polarised): from 18 min (26 atoms, 416 k-points) to 94 min (26 atoms, 441 k-points) on 32 vCPUs, summing to 2.9 h.", "r²SCAN single point (26 atoms, 104 k-points, spin-polarised, cell with vacuum): 25 min on 16 vCPUs (AMD EPYC).", "r²SCAN relaxation in a fixed cell (26 atoms, 45 k-points, spin-polarised, cell with vacuum, 4 steps): 11 min on 16 vCPUs (AMD EPYC).", "r²SCAN relaxation in a fixed cell (52 atoms, 18 k-points, spin-polarised, cell with vacuum, 6 steps): 85 min on 32 vCPUs (AMD EPYC).", "r²SCAN relaxation in a fixed cell, with its SCF unconverged (52 atoms, 18 k-points, spin-polarised, cell with vacuum): 14 min on 16 vCPUs (AMD EPYC).", "Together these used 177 vCPU-hours.", "These runs were for 3 cuts of its faces together."]}}